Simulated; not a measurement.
{"fragment": "H", "formula": "H", "covered_by": "Al*, 19 in the cell, or 16.4 a nm²", "face": "Al₃Sc(111)", "about": "Part of a network of reactions for the thermal atomic layer deposition of Al3Sc on itself. The slab was cut from the crystal at rev-vdW-DF2's lattice (a = 4.094 Å), and is 7.3 Å thick, with its lowest 50% of atoms held and Al and Sc outermost. In rev-vdW-DF2 it had the lowest surface energy of 9 endings of 5 low-index faces that aren't polar, each in its smallest cell, at chemical potentials midway between those of the film's equilibria with its two neighbouring solids. In rev-vdW-DF2's tests of this slab with Cl, CO and an adatom, a finer k-mesh than the energies' moved an energy of adsorption by up to 0.03 eV (2.3%), a wider cell (where the site was the same) by 0.04 eV (2.8%), and more held layers by 0.11 eV (7.6%), where the percentages are of those energies' mean size.", "method": "Plane-wave PAW DFT in our DFT code. rev-vdW-DF2 made the structures and vibrations, from starts that learned potentials proposed, and r²SCAN+rVV10, optB88-vdW and RPBE are single points on those structures. optB88-vdW is close kin to rev-vdW-DF2, so their agreement shows little. RPBE has no dispersion, so it binds large fragments too weakly, to the slab and to each other. A star marks what is adsorbed. Energies are electronic, with no zero-point energy unless they say so. PET-MAD ran with D3 dispersion. The slab is Al48Sc16, with its lowest 32 atoms held, in a cell of 1.16 nm² by 25 Å, with a dipole correction. Its k-mesh is 2×2 shifted for structures and 3×3 shifted for energies, which are extrapolated from a Gaussian smearing of 0.2 eV. Each energy had a search for lower electronic states. rev-vdW-DF2's also tested for a magnet, and the other methods have spin only where it found one. In a bond or a structure the slab's atoms are marked (s) and the layer's (l), and z is from the slab's highest atom under the layer alone. Atoms count as bonded within 1.22 times the sum of their covalent radii plus 0.1 Å, and hollows of different stacking aren't told apart. Wavenumbers are with the slab held still, so by the reduced mass the stretch of a bond to one of its atoms is too low, by up to about half where that atom is much the lighter. The layer is held still too, so the stretch of a heavy atom's bond to one of its light atoms can be several times too low. The layer serves as the surface. Its atoms stay near their places in the lowest arrangement found in which all touch the slab, and none of the slab's moves by over about 1.8 Å. Each energy is taken against that layer alone. Whatever the equation names is added to the whole layer. Whether such a layer would form, or last at a process's temperature, isn't tested here.", "the_layer_alone_in_rev-vdW-DF2": {"copies_by_their_bonds": {"Al to 2 Al and 1 Sc": 5, "Al to 1 Al": 5, "Al to 1 Al and 1 Sc": 4, "Al to 1 Sc": 2, "Al to 3 Al": 2, "Al to 2 Al": 1}, "contacts_of_bonding_length_between_copies": {"Al–Al": 57}}, "known_errors": ["Against 9 binding energies of H, O and small molecules on Ru, Rh and Ir, derived from measurements, the mean absolute error was 0.33 eV (29% of the mean size) in rev-vdW-DF2, 0.49 (43%) in r²SCAN+rVV10, 0.33 (29%) in optB88-vdW and 0.29 (25%) in RPBE. In rev-vdW-DF2, all of them were too strong. RPBE's error is mostly that of NH₃ and two alkanes, which it binds too weakly or not at all. In rev-vdW-DF2, 7 differences between them of over 0.2 eV (0.61 on average) were 25% off, and 100% had the right sign. So rev-vdW-DF2 missed our pass mark (0.2 eV and 25%, with differences under 50% off and 85% right in sign). Trends between faces are barely tested. No measured case had a halogen, a precursor or a large ligand, or was on Mo or a compound.", "That check is of clean faces. Among spectators only two values were checked, water's binding among O on Ru and CO's barrier to burning among O on Rh (with 0.44 of a layer, against the measured 0.5), and the mean absolute error was 0.18 eV (20% of the mean size) in rev-vdW-DF2, 0.33 (37%) in r²SCAN+rVV10, 0.18 (21%) in optB88-vdW and 0.27 (30%) in RPBE. These are too few for a pass.", "A lower arrangement may exist. A fragment that is no step's reactant has seldom had such a start.", "Of 161 random states and tops on covered faces, a search twice as long from another seed found one lower by over 0.1 eV for 29 (18%), by 1.12 eV at most, and only a higher one for 25. It found one for 1 of the 2 that had none.", "In 14 random cases with no spin in the narrower cells, VASP's r²SCAN+rVV10 gave the saddles' heights over their two ends within 0.008 eV of this program's on average (1.0% of their mean size), and 0.04 eV at worst."], "search": "The learned potential PET-MAD relaxed 32 starts. Another learned potential relaxed the lowest again, with more starts. DFT relaxed 5 of the proposed structures.", "reaction": "0.5 H2(g) → H*", "its_energy_eV": {"covered": {"rev-vdW-DF2": -0.36, "r²SCAN+rVV10": -0.22, "optB88-vdW": -0.45, "RPBE": -0.27, "range": "0.23 eV, 71% of their mean size (0.23 eV without RPBE)", "signs": "agree"}, "clean": {"rev-vdW-DF2": -0.43, "r²SCAN+rVV10": -0.51, "optB88-vdW": -0.43, "RPBE": -0.3}}, "rise_from_the_clean_face_eV": {"rev-vdW-DF2": 0.08, "r²SCAN+rVV10": 0.29, "optB88-vdW": -0.02, "RPBE": 0.04, "range": "0.31 eV, 288% of their mean size (0.31 eV without RPBE)", "signs": "too near zero to tell"}, "in_rev-vdW-DF2": {"bonded": "H to 1 Al", "bonded_on_the_clean_face": "H to 2 Al and 1 Sc", "bonds_to_the_slab_Å": {"H1–Al(l)": [1.6]}, "bader_charge_e": -0.69, "work_function_eV": {"the_layer_alone": 4.2, "with_it": 4.42}, "wavenumbers_cm-1": "381 399 1761", "structure_Å": "H1 0.00 0.00 5.30; Al(l) -0.29 0.21 3.73"}, "doubts": ["Some of these results are doubtful; see the notes after them."], "notes_on_the_results": {"doubts": ["H* moves distant atoms of the slab or the layer by up to 1.47 Å, so its energy may include a change of the face itself."]}, "run_times": ["a search for a fragment's layers with the learned potential PET-MAD (84 atoms): 1,716 s on 16 vCPUs (AMD EPYC).", "anneals by molecular dynamics, and relaxations with a learned potential, and not DFT (83 atoms): 96 s on one shared H100.", "relaxations with a learned potential, and not DFT, 2 runs (83 to 84 atoms): 1 to 8 s each on one shared H100.", "rev-vdW-DF2 relaxation of a slab in our DFT code, 10 runs (83 to 84 atoms): 40 to 213 s each on 16 vCPUs (AMD EPYC, Intel Xeon).", "rev-vdW-DF2 single point on a slab in our DFT code, with a search for lower electronic states, 4 runs (83 to 84 atoms): 14 to 549 s each on 16 vCPUs (AMD EPYC, Intel Xeon).", "a search for a fragment's poses with the learned potential PET-MAD (84 atoms): 116 s on 16 vCPUs (Intel Xeon).", "r²SCAN+rVV10 single point on a slab in our DFT code, with a search for lower electronic states, 2 runs (83 to 84 atoms): 76 to 101 s each on 16 vCPUs (AMD EPYC).", "optB88-vdW single point on a slab in our DFT code, with a search for lower electronic states, 2 runs (83 to 84 atoms): 46 to 79 s each on 16 vCPUs (AMD EPYC, Intel Xeon).", "RPBE single point on a slab in our DFT code, with a search for lower electronic states, 2 runs (83 to 84 atoms): 25 s each on 16 vCPUs (AMD EPYC).", "rev-vdW-DF2 force constants of an adsorbate by finite differences in our DFT code (84 atoms): 52 s on 16 vCPUs (AMD EPYC)."]}